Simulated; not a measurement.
{"formula": "MnPO4", "space_group": "C2/c", "property": "effective masses", "method": {"name": "r²SCAN+U without spin–orbit coupling or phonons, as the bare bands' conductivity masses, averaged over each edge's carriers at 300 K", "program": "The DFT code and BoltzTraP2 26.3.1", "known_error": "We have no test on magnets, whose masses depend strongly on the functional and the U."}, "notes": ["A carrier's mass is the harmonic mean over directions.", "The distance to the next band is the least at one k-point, among the states within 0.1 eV of the edge.", "A density-of-states mass is that of one band with both spins which would hold as many carriers.", "The moments are held in their order, which a real crystal may have lost at 300 K. Another order, even of nearly the same energy, can halve or double a heavy mass.", "These masses can depend strongly on the U, and with the same U two codes differed by a quarter in one of our tests. Real carriers in such a crystal may hop as small polarons, which are left out.", "Coordinates of k are in the reciprocal axes of the conventional cell.", "The remaining notes are on the crystal's structure and ground state.", "In our tests on oxides, the gap in r²SCAN with a U missed measured ones by 0.5 eV on average, and was about as often too wide as too narrow.", "r²SCAN+U can choose the wrong magnetic order, or give one to a crystal that really has none."], "caution": "Some of these results are doubtful; see the notes after them.", "values": {"electron_mass_mₑ": 1.3, "electron_masses_by_direction_mₑ": {"along b": 0.82, "at 3° from [101]": 1.0, "at 9° from [10−1]": 6.6}, "electron_density_of_states_mass_mₑ": 1.5, "effective_density_of_conduction_states_at_300_K_per_cm3": 4.8e+19, "conduction_bottom_at": "near k = (0.16, 0, −0.15)", "distance_to_the_next_conduction_band_of_its_spin_eV": 0.73, "distance_to_the_conduction_bottom_of_the_other_spin_eV": 1.9, "hole_mass_mₑ": 2.8, "hole_masses_by_direction_mₑ": {"at 12° from the normal to the bc plane": 2.4, "at 12° from c": 3.0, "along b": 3.3}, "hole_density_of_states_mass_mₑ": 2.7, "effective_density_of_valence_states_at_300_K_per_cm3": 1.1e+20, "valence_top_at": "near k = (0, 1, 0.27)", "distance_to_the_next_valence_band_of_its_spin_eV": 0.05, "distance_to_the_valence_top_of_the_other_spin_eV": 0.56}, "structure": {"cell": {"a": 5.284, "b": 7.711, "c": 6.525, "beta": 95.71}, "sites": [["Mn", "4a", 0, 0, 0], ["P", "4e", 0, 0.3463, 0.25], ["O", "8f", 0.0032, 0.2389, 0.0546], ["O", "8f", 0.2401, 0.4643, 0.2676]], "relaxed_in": "r²SCAN+U (U = 1.7 eV on Mn)", "starting_structure": "a calculated one from the Alexandria database"}, "ground_state": {"method": "r²SCAN+U", "program": "dft", "energy_above_hull_meV_per_atom": 0, "magnetic_order": "ferromagnetic"}, "notes_on_the_results": {"notes": ["HSE06 puts the conduction bottom at zone-boundary point k = (0, 1, 0), so the electrons' masses may differ from these.", "HSE06 puts the valence top at zone-boundary point k = (0, 1, 0), so the holes' masses may differ from these.", "The gap of these bands, 1.29 eV, is well under HSE06's, 2.74, but HSE06 can overstate the gaps of such compounds, so either may be the nearer.", "The remaining notes are on the crystal's structure and ground state.", "The gap depends on the magnetic order: on the k-points of the final runs in r²SCAN+U, an order with opposed spins at +5.0 meV per Mn has a gap about 0.4 eV wider than the given order's."]}, "run_times": {"this_property": ["r²SCAN+U single point with band energies, 6 runs (12 atoms, 384 k-points, spin-polarised): from 12 s (bands at 2 k-points) to 38 s (bands at 320 k-points) on 16 vCPUs (AMD EPYC), summing to 2.4 min.", "BoltzTraP2, band interpolation and Boltzmann transport (12 atoms, 4 bands, 620 irreducible k-points): 13 s on 4 vCPUs (AMD EPYC).", "Together these used 40 vCPU-minutes."]}}